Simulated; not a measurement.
{"formula": "Ca2MgZn4Si3", "space_group": "P-4m2", "property": "electric field gradients and quadrupole couplings", "method": {"name": "r²SCAN", "program": "dft", "known_error": "In our tests on 74 crystals, 83 quadrupole couplings of various elements lay typically 10% from the measured ones, and within 25% four times in five, though small ones can be far off."}, "notes": ["The gradients are for atoms at rest. Vzz is the tensor's principal value of largest size. A coupling is the size of eQVzz/h, for the isotope's tabulated quadrupole moment Q (Stone, IAEA, INDC(NDS)-0833, 2021). A site's number counts its element's sites in the structure's order."], "caution": "Some of these results are doubtful; see the notes after them.", "values": {"sites": {"Ca": {"Vzz_1e21_V_per_m2": -1.33, "asymmetry": 0.96, "isotope": "43Ca", "quadrupole_coupling_size_MHz": 1.31, "highest_NQR_line_MHz": 0.253}, "Mg": {"Vzz_1e21_V_per_m2": -1.52, "asymmetry": 0.0, "isotope": "25Mg", "quadrupole_coupling_size_MHz": 7.34, "highest_NQR_line_MHz": 2.2}, "Zn1": {"Vzz_1e21_V_per_m2": -2.38, "asymmetry": 0.0, "Vzz_axis": "along c", "isotope": "67Zn", "quadrupole_coupling_size_MHz": 7.02, "highest_NQR_line_MHz": 2.11}, "Zn2": {"Vzz_1e21_V_per_m2": -3.14, "asymmetry": 0.0, "Vzz_axis": "along c", "isotope": "67Zn", "quadrupole_coupling_size_MHz": 9.27, "highest_NQR_line_MHz": 2.78}, "Zn3": {"Vzz_1e21_V_per_m2": -3.01, "asymmetry": 0.15, "Vzz_axis": "along c (towards a neighbouring Si)", "isotope": "67Zn", "quadrupole_coupling_size_MHz": 8.87, "highest_NQR_line_MHz": 2.65}, "Si1": {"Vzz_1e21_V_per_m2": 0.35, "asymmetry": 0.0}, "Si2": {"Vzz_1e21_V_per_m2": 0.41, "asymmetry": 0.32}}}, "structure": {"cell": {"a": 4.119, "c": 10.863}, "sites": [["Ca", "2g", 0, 0.5, 0.2635], ["Mg", "1a", 0, 0, 0], ["Zn", "1c", 0.5, 0.5, 0.5], ["Zn", "1d", 0, 0, 0.5], ["Zn", "2g", 0, 0.5, 0.8545], ["Si", "1b", 0.5, 0.5, 0], ["Si", "2g", 0, 0.5, 0.6342]], "relaxed_in": "r²SCAN", "starting_structure": "a calculated one from the Alexandria database"}, "ground_state": {"method": "r²SCAN", "program": "dft", "energy_above_hull_meV_per_atom": 43, "magnetic_order": "none"}, "notes_on_the_results": {"notes": ["At Ca, Mg, Si1 and Si2, a coarser mesh of k-points may change the gradient by up to a quarter, or by 0.04 × 10²¹ V/m² where it is small.", "Where the asymmetry is near 1, Vzz's sign and axis say little."]}, "run_times": {"this_property": ["r²SCAN single point with electric field gradients (10 atoms, 2,250 k-points): 20 s on 16 vCPUs (AMD EPYC).", "r²SCAN single point with electric field gradients (10 atoms, 968 k-points): 40 s on 4 vCPUs (AMD EPYC).", "Together these used 8.0 vCPU-minutes."]}}